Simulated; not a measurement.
{"formula": "MgGa4O7", "space_group": "C2/c", "property": "point defect", "of": {"defect": "O vacancy", "site": ["O", "4e", 0, 0.4541, 0.25]}, "method": {"name": "HSE06 supercell at one k-point, with the atoms held where r²SCAN left them after a search in PBEsol, and corrected for its size", "program": "VASP 6.6.1, with our DFT code for the band gap and the permittivities, and pydefect 0.10.1 for the correction", "known_error": "Seven anion vacancies' levels were 0.5 eV from measured ones on average."}, "notes": ["Only the nearest neighbours are listed, so longer bonds may be left out.", "The remaining notes are on the crystal's structure and ground state.", "The gap in r²SCAN is typically 20 to 30% too narrow, by our tests."], "caution": "Some of these results are doubtful; see the notes after them.", "structure": {"cell": {"a": 12.581, "b": 8.856, "c": 5.471, "beta": 104.97}, "sites": [["Mg", "4e", 0, 0.2194, 0.25], ["Ga", "8f", 0.1212, 0.4359, 0.7133], ["Ga", "8f", 0.1465, 0.0836, 0.8319], ["O", "4e", 0, 0.4541, 0.25], ["O", "8f", 0.1014, 0.2414, 0.6141], ["O", "8f", 0.1053, 0.0849, 0.1302], ["O", "8f", 0.1994, 0.4364, 0.0553]], "relaxed_in": "r²SCAN", "starting_structure": "a guess, made by putting other elements into another crystal's structure, and relaxing or resizing it with learned potentials"}, "values": {"host_band_gap_eV": 4.5, "stable_charges": [2, 0], "further_charges_may_be_stable": true, "transition_levels": [{"charges": "+2/0", "above_valence_band_eV": 2.97, "below_conduction_band_eV": 1.53}]}, "ground_state": {"method": "r²SCAN", "program": "our DFT code", "energy_above_hull_meV_per_atom": 41, "magnetic_order": "none"}, "notes_on_the_results": {"notes": ["Charges from +2 to 0 were calculated, in a supercell of 96 atoms whose images lie 10.4 Å apart. There, at one mean-value k-point, away from Γ, VASP relaxed ten defect structures with PBEsol, and then, with r²SCAN, the best at each charge that the defect held. A relaxation stops, often at its first step in the second functional, once it is predicted to gain under 4 meV more in the first or 8 meV in the second, and that gain is counted. One that runs out of steps may have up to 50 meV left. The size correction (after Kumagai and Oba) uses a static permittivity of 6 to 26 by axis. Of three sites it is on the one that is lowest at a charge of +2, by 0.51 and 0.72 eV in PBEsol. Its other charges were started only there, and on another site its levels may differ. Of the four sites that O has, only three were calculated.", "VASP then ran HSE06 on three of the defect's structures and on the perfect cell, with the atoms held. Those are the states that were stable in r²SCAN or might become so, and the hybrid hasn't tested any other charge. The valence-band top is the perfect cell's highest level, moved by r²SCAN's step from its k-point to the true top, and the gap of 4.5 eV is HSE06's by our DFT code.", "As the Fermi level rises through the gap, the defect's charge goes from +2 to 0. (+2/0) lies 2.97 eV above the valence-band top and 1.53 eV below the conduction-band bottom. It takes more than one electron at once (negative U), and there the charge +1 lies 0.80 eV higher. No negative state was found to be stable in the gap.", "Counting from the valence-band top, the study from r²SCAN's energies, in the same gap, has (+2/0) at 2.85 eV.", "At a charge of +2, one Ga atom nearby moves 1.1 Å away from the site, and then has 4 O at 1.78 to 2.01 Å, while one other Ga atom moves 1.1 Å away from the site. At a charge of 0, its 2 nearest Ga (at first 1.86 Å away) move about 0.25 Å inwards, and its nearest Mg (at first 2.08 Å away) moves about 0.15 Å outwards.", "No run was made at a negative charge, since the search stops where PBEsol shows no level of the defect's own for more electrons, so such a state isn't ruled out.", "HSE06 often makes so wide a gap too narrow, by a few tenths of an eV or, in the widest, by over 2 eV, so levels may lie further from one edge or both than is given, and one just inside the true gap may be missed."]}, "run_times": {"this_property": ["Our DFT code, r²SCAN single point (24 atoms, 36 k-points): 10 s on 4 vCPUs (Intel Xeon).", "Our DFT code, HSE06 single point with band energies (24 atoms, 30 k-points, bands at 2 k-points): 93 s on 16 vCPUs (Intel Xeon).", "Our DFT code, r²SCAN single point with band energies (24 atoms, 64 k-points, bands at 4 k-points): 21 s on 4 vCPUs (Intel Xeon).", "Our DFT code, r²SCAN DFPT Γ-point phonons, permittivity and Born charges with their ground state (24 atoms, 36 k-points, further k-points of its own for the field's response): 65 s on 16 vCPUs (AMD EPYC).", "pydefect, finite-size charge corrections, 10 runs: 2 to 4 s each on 4 vCPUs (AMD EPYC), summing to 27 s.", "Its runs, timed or not, include those on the perfect crystal, and the semilocal search for the defect's structures."]}}